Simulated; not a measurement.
{"formula": "Cu3TaSe2S2", "space_group": "Cmm2", "property": "dielectric response", "method": {"name": "r²SCAN perturbation theory, at 0 K", "program": "dft", "known_error": "In our tests against measurements, in r²SCAN, electronic permittivities over 5, in transition metals' compounds, were typically 16% too high (12 crystals), and static ones under 20 in those compounds were 13% off (10, mostly measured at room temperature)."}, "notes": ["Our six compounds of Cu had electronic permittivities 15 to 38% too high.", "The indices and the reflectance, at normal incidence, hold well below the gap and above the vibrations, and the polarisability is by Clausius and Mossotti's relation. A single permittivity is a mean over directions, and the single index and the reflectance follow from the mean electronic permittivity. The principal indices are listed lowest first, and the birefringence is their spread.", "Tensors have x along a and y in the plane of a and b, and a Born tensor is that of the atom at its site's listed position, with a row for each direction of the field. An element's sites are numbered in the structure's order.", "The listed frequencies are harmonic, at Γ and transverse, with each degenerate set given once. Stability away from Γ wasn't calculated.", "The static permittivity is for a cell that keeps its shape, so it leaves out any part from a piezoelectric strain.", "The values leave out spin–orbit coupling.", "The remaining notes are on the crystal's structure and ground state.", "r²SCAN puts Cu's and Ag's filled d levels too high, so such a compound's gap is typically 0.6 to 1.1 eV too narrow, and can close."], "caution": "Some of these results are doubtful; see the notes after them.", "values": {"static_permittivity": 6.49, "electronic_permittivity": 6.22, "ionic_permittivity": 0.28, "refractive_index": 2.49, "principal_refractive_indices": [2.484, 2.485, 2.512], "birefringence": 0.028, "reflectance_below_the_gap": 0.183, "electronic_polarisability_Å3_per_formula_unit": 26.3, "static_permittivity_tensor": [[6.54, 0, 0], [0, 6.5, 0], [0, 0, 6.44]], "electronic_permittivity_tensor": [[6.31, 0, 0], [0, 6.18, 0], [0, 0, 6.17]], "born_charges_e": [{"site": "Cu1", "mean": 0.29, "tensor": [[0.44, 0, 0], [0, 0.36, 0], [0, 0, 0.07]]}, {"site": "Cu2", "mean": 0.29, "tensor": [[0.14, -0.13, 0], [-0.21, 0.33, 0], [0, 0, 0.4]]}, {"site": "Ta", "mean": 1.99, "tensor": [[1.86, 0, 0], [0, 2.1, 0], [0, 0, 2.0]]}, {"site": "Se", "mean": -0.68, "tensor": [[-1.06, 0, -0.57], [0, -0.33, 0], [-0.57, 0, -0.64]]}, {"site": "S", "mean": -0.75, "tensor": [[-0.23, 0, 0], [0, -1.23, 0.66], [0, 0.66, -0.8]]}], "infrared_active_frequencies_cm-1": [79, 83, 118, 120, 120, 153, 153, 157, 167, 172, 179, 241, 254, 260, 273, 288, 405, 411], "permittivity_that_each_adds": [0.0, 0.0, 0.0, 0.0, 0.0, 0.0, 0.0, 0.01, 0.0, 0.01, 0.01, 0.0, 0.0, 0.0, 0.04, 0.07, 0.08, 0.05], "other_optical_frequencies_cm-1": [81, 159, 261], "highest_polar_longitudinal_frequency_cm-1": 415}, "structure": {"cell": {"a": 7.772, "b": 8.015, "c": 5.574}, "sites": [["Cu", "2a", 0, 0, 0], ["Cu", "4c", 0.25, 0.25, 0.4826], ["Ta", "2a", 0, 0, 0.4961], ["Se", "4d", 0.258, 0, 0.7446], ["S", "4e", 0, 0.2335, 0.2534]], "relaxed_in": "r²SCAN", "starting_structure": "a calculated one from the Materials Project"}, "ground_state": {"method": "r²SCAN", "program": "dft", "energy_above_hull_meV_per_atom": 0, "magnetic_order": "none"}, "notes_on_the_results": {"notes": ["The k-mesh may be coarse for the vibrations. It wasn't refined further, since a small error in their forces would change the static permittivity by under 4%.", "Of the 0.28 that the ions add to the mean permittivity, 0.08 comes from the vibration at 405 cm⁻¹ (kinetic energy 81% S and 17% Ta), 0.07 from that at 288 cm⁻¹ (53% Se and 36% Ta) and 0.05 from that at 411 cm⁻¹ (90% S). The polar vibrations' mean frequency, weighted by what each adds and taken over inverse squares, is 298 cm⁻¹. That leaves out those under 167 cm⁻¹, which together add only 0.01.", "The lowest optical vibration's kinetic energy is 68% Cu and 28% Se, and the highest one's 90% S."]}, "run_times": {"this_property": ["r²SCAN DFPT Γ-point phonons, permittivity and Born charges with their ground state (8 atoms, 96 k-points, further k-points of its own for the field's response): 36 s on 16 vCPUs (AMD EPYC)."]}}